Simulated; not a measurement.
{"series": "one dangling bond's passivants (at H124, a dangling bond on Si, backed by three O) in a stack of SiO₂ on Si(001) (model 4), by the passivant", "what_changes": "the passivant", "about": "These values are gathered from the members' own records, and the series may have further members that aren't given here. A pair of members is compared in the methods that have both. The methods disagree on it if two put it in opposite orders, each by more than any stated margin, and it's otherwise too close to tell if one is within that margin. Signs are counted likewise. A percentage is null where the mean size is within the margin. Agreement between methods doesn't show that they're right.", "quantities": [{"quantity": "the binding energy against the free atoms or radicals, in eV, with the Fermi level at mid-gap in Si", "methods_and_checks": ["Plane-wave PAW DFT, with waves that fade out about a cutoff of 510 eV and end at 561, the one k-point (¼, ¼, ¼) and 0.01 eV of Gaussian smearing. The meta-GGA r²SCAN and the screened hybrid HSE06 each relaxed all the atoms, at a fixed lattice. The learned potential PET-MAD proposed the forms. Each defect is in its lowest held charge, and a group such as OH is whole unless a note says otherwise. A layer's band edges are calculated apart, in the same functional on a k-mesh, and lined up by the potential at its inner atoms. They are the bulk material's, and lack a thin layer's confinement, though a monolayer's are those of the lone sheet. A crystal's have r²SCAN's shift from spin–orbit coupling, which nothing else has, and a glass's lie in the tails of its bands. Against 10 measured activation energies of H₂'s reaction with dangling bonds and of the H's loss, with zero-point terms, HSE06 was 0.35 eV off on average (16% of their size). That missed our marks, but beat predicting no change between like cases. The others' mean misses were: HISS 0.36 eV (17%), r²SCAN 0.39 eV (18%). At the Si and Ge of a channel, its barriers counted from H₂ in the gas were on average 0.33 eV too low (21%), and its energies to free an H atom 0.48 eV too high (18%). Some of the measured barriers count from H₂ dissolved in the oxide, which could move that first error by 0.1 eV (6%) either way. Those are all in Si, SiGe, SiC or SiO₂, and no other material's, passivant's or step's energy was checked. r²SCAN's anharmonic X–H stretches were on average 2.6% from 12 measured ones, some of them on free surfaces. That failed our check, as it did no better between like cases than predicting no change. Against 10 measured levels of dangling bonds at Si and SiC under SiO₂, HSE06 was 0.58 eV off on average (28% of the gap). That failed our check, as it did no better between like cases than predicting no change. On Si its +1/0 levels were on average 0.31 eV too low (28%), and its 0/−1 levels 0.13 eV too high (12%). On SiC those of a C adatom over a second-layer C, which may not be the measured centre, were 2.01 eV too high (62%). Against 46 measured levels of main-group defects in bulk crystals, placed in the middle of such stacks' channels, HSE06 gave a value for 43, and was 0.13 eV off on average (7% of the gap). That missed our marks, but beat predicting no change between like cases. Against 24 measured levels of transition metals placed likewise, HSE06 was 0.18 eV off on average (13% of the gap). That passed our check. Against 9 measured levels in insulators, which are less surely assigned, HSE06 gave a value for 7, and was 0.54 eV off on average (8% of the insulator's calculated gap), mostly too low. That missed our marks, but beat predicting no change between like cases. Against 36 measured valence offsets at insulators, HSE06 was 0.73 eV off on average (36% of their size), mostly too low. That missed our marks, but beat predicting no change between like cases. HSE06's isotropic hyperfine couplings were a median of 22% from 9 measured ones. That missed our marks, but beat predicting no change between like cases. For SiO₂ on Si(001) (model 4), the HSE06 barrier for holes from Si into amorphous SiO₂, as a mean over its interfaces, is 0.81 eV (18%) under the median of 4 laboratories' measurements. For SiO₂ on Si(001) (model 4), the HSE06 barrier for electrons from the valence edge of Si into amorphous SiO₂, as a mean over its interfaces, is 0.43 eV (10%) under the median of 2 laboratories' measurements."], "members": [{"member": "F", "note": "At mid-gap HSE06 has the charge +1 when bare, and 0 with the passivant. The stack was built round an H atom at this site, so a larger passivant may have less room than one that was there as the insulator grew.", "HSE06": 6.23, "HISS": 6.33, "r²SCAN": 6.59}, {"member": "H", "note": "At mid-gap HSE06 has the charge +1 when bare, and 0 with the passivant.", "HSE06": 3.57, "HISS": 3.59, "r²SCAN": 3.8}], "agreement": {"margin": 0.05, "all methods": {"on_each_member's_sign": {"agree": 2, "disagree": 0}, "on_each_pair's_order": {"agree": 1, "disagree": 0}}, "HISS against HSE06": {"on_each_member's_sign": {"agree": 2, "disagree": 0}, "on_each_pair's_order": {"agree": 1, "disagree": 0}, "mean_difference": 0.06, "mean_absolute_difference_as_percent_of_the_mean_size": 1.2, "mean_absolute_difference_in_changes_between_members_as_percent_of_their_mean_size": 3.0}, "r²SCAN against HSE06": {"on_each_member's_sign": {"agree": 2, "disagree": 0}, "on_each_pair's_order": {"agree": 1, "disagree": 0}, "mean_difference": 0.295, "mean_absolute_difference_as_percent_of_the_mean_size": 6.0, "mean_absolute_difference_in_changes_between_members_as_percent_of_their_mean_size": 4.9}}}, {"quantity": "the energy that passivation takes up, in eV, with atoms exchanged with their elements and the Fermi level at mid-gap in Si", "methods_and_checks": ["Plane-wave PAW DFT, with waves that fade out about a cutoff of 510 eV and end at 561, the one k-point (¼, ¼, ¼) and 0.01 eV of Gaussian smearing. The meta-GGA r²SCAN and the screened hybrid HSE06 each relaxed all the atoms, at a fixed lattice. The learned potential PET-MAD proposed the forms. Each defect is in its lowest held charge, and a group such as OH is whole unless a note says otherwise. A layer's band edges are calculated apart, in the same functional on a k-mesh, and lined up by the potential at its inner atoms. They are the bulk material's, and lack a thin layer's confinement, though a monolayer's are those of the lone sheet. A crystal's have r²SCAN's shift from spin–orbit coupling, which nothing else has, and a glass's lie in the tails of its bands. Against 10 measured activation energies of H₂'s reaction with dangling bonds and of the H's loss, with zero-point terms, HSE06 was 0.35 eV off on average (16% of their size). That missed our marks, but beat predicting no change between like cases. The others' mean misses were: HISS 0.36 eV (17%), r²SCAN 0.39 eV (18%). At the Si and Ge of a channel, its barriers counted from H₂ in the gas were on average 0.33 eV too low (21%), and its energies to free an H atom 0.48 eV too high (18%). Some of the measured barriers count from H₂ dissolved in the oxide, which could move that first error by 0.1 eV (6%) either way. Those are all in Si, SiGe, SiC or SiO₂, and no other material's, passivant's or step's energy was checked. r²SCAN's anharmonic X–H stretches were on average 2.6% from 12 measured ones, some of them on free surfaces. That failed our check, as it did no better between like cases than predicting no change. Against 10 measured levels of dangling bonds at Si and SiC under SiO₂, HSE06 was 0.58 eV off on average (28% of the gap). That failed our check, as it did no better between like cases than predicting no change. On Si its +1/0 levels were on average 0.31 eV too low (28%), and its 0/−1 levels 0.13 eV too high (12%). On SiC those of a C adatom over a second-layer C, which may not be the measured centre, were 2.01 eV too high (62%). Against 46 measured levels of main-group defects in bulk crystals, placed in the middle of such stacks' channels, HSE06 gave a value for 43, and was 0.13 eV off on average (7% of the gap). That missed our marks, but beat predicting no change between like cases. Against 24 measured levels of transition metals placed likewise, HSE06 was 0.18 eV off on average (13% of the gap). That passed our check. Against 9 measured levels in insulators, which are less surely assigned, HSE06 gave a value for 7, and was 0.54 eV off on average (8% of the insulator's calculated gap), mostly too low. That missed our marks, but beat predicting no change between like cases. Against 36 measured valence offsets at insulators, HSE06 was 0.73 eV off on average (36% of their size), mostly too low. That missed our marks, but beat predicting no change between like cases. HSE06's isotropic hyperfine couplings were a median of 22% from 9 measured ones. That missed our marks, but beat predicting no change between like cases. For SiO₂ on Si(001) (model 4), the HSE06 barrier for holes from Si into amorphous SiO₂, as a mean over its interfaces, is 0.81 eV (18%) under the median of 4 laboratories' measurements. For SiO₂ on Si(001) (model 4), the HSE06 barrier for electrons from the valence edge of Si into amorphous SiO₂, as a mean over its interfaces, is 0.43 eV (10%) under the median of 2 laboratories' measurements."], "members": [{"member": "F", "note": "At mid-gap HSE06 has the charge +1 when bare, and 0 with the passivant. The stack was built round an H atom at this site, so a larger passivant may have less room than one that was there as the insulator grew.", "HSE06": -5.45, "HISS": -5.69, "r²SCAN": -5.74}, {"member": "H", "note": "At mid-gap HSE06 has the charge +1 when bare, and 0 with the passivant.", "HSE06": -1.31, "HISS": -1.33, "r²SCAN": -1.47}], "agreement": {"margin": 0.05, "all methods": {"on_each_member's_sign": {"agree": 2, "disagree": 0}, "on_each_pair's_order": {"agree": 1, "disagree": 0}}, "HISS against HSE06": {"on_each_member's_sign": {"agree": 2, "disagree": 0}, "on_each_pair's_order": {"agree": 1, "disagree": 0}, "mean_difference": -0.13, "mean_absolute_difference_as_percent_of_the_mean_size": 3.8, "mean_absolute_difference_in_changes_between_members_as_percent_of_their_mean_size": 5.3}, "r²SCAN against HSE06": {"on_each_member's_sign": {"agree": 2, "disagree": 0}, "on_each_pair's_order": {"agree": 1, "disagree": 0}, "mean_difference": -0.225, "mean_absolute_difference_as_percent_of_the_mean_size": 6.7, "mean_absolute_difference_in_changes_between_members_as_percent_of_their_mean_size": 3.1}}}]}